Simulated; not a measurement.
{"formula": "La3RuGe2", "space_group": "Pnma", "property": "Bader charges", "method": {"name": "r²SCAN, with Bader's analysis of the density", "program": "our DFT code", "known_error": "In our tests on over 100 crystals, our DFT code's and VASP's mean charges of an element differed by 0.01 e in the median, and by about 0.3 e at most, in perchlorates, where our DFT code's match a calculation with all the electrons."}, "notes": ["Sites are numbered by element in the order of the structure's list, and are given only where an element's atoms differ by 0.05 e or more.", "A Bader charge is not an oxidation state: in a salt it's usually smaller, and in an alloy it also counts how the atoms share the space.", "Our own script averages the atoms' charges, and gives any maximum of the density on a bond between two like atoms of a non-metal or metalloid to those atoms.", "Electrons between the atoms, as in an electride, count as an atom's unless the density has a maximum there."], "values": {"mean_charges_e": {"La": 1.29, "Ru": -1.08, "Ge": -1.4}, "charges_of_unlike_sites_e": {"La1": 1.26, "La2": 1.3, "La3": 1.31, "Ge1": -1.58, "Ge2": -1.21}, "mean_basin_volumes_Å3": {"La": 25.1, "Ru": 23.6, "Ge": 30.4}}, "structure": {"cell": {"a": 12.417, "b": 4.497, "c": 11.433}, "sites": [["La", "4c", 0.0635, 0.25, 0.1213], ["La", "4c", 0.2217, 0.25, 0.7899], ["La", "4c", 0.382, 0.25, 0.0475], ["Ru", "4c", 0.1209, 0.25, 0.3431], ["Ge", "4c", 0.2935, 0.25, 0.4832], ["Ge", "4c", 0.482, 0.25, 0.8079]], "relaxed_in": "r²SCAN", "starting_structure": "a calculated one from the Alexandria database"}, "ground_state": {"method": "r²SCAN", "program": "our DFT code", "energy_above_hull_meV_per_atom": 22, "magnetic_order": "none"}, "run_times": {"this_property": ["Our DFT code, r²SCAN single point with Bader charges (24 atoms, 144 k-points): 33 s on 16 vCPUs (AMD EPYC)."]}}